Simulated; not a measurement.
{"formula": "Tl3Ni2F7", "space_group": "Cmmm", "property": "refractive index and optical absorption", "method": {"name": "r²SCAN+U+rVV10 by independent particles, moved to HSE06's gap, without excitons, local fields, phonons or spin–orbit coupling", "program": "dft", "known_error": "We have no test on magnets, and in our tests on 54 other crystals with direct gaps over 1.2 eV, it missed the refractive index measured below the gap by 3% on average."}, "notes": ["In a magnet one shift for all transitions is crude, and those within an ion's own shell, which colour many such crystals, are missing. Local fields would lower the index and the absorption most for light polarised perpendicular to its layers. In our tests on four layered semiconductors, that index less the one within the layers was 0.2 to 0.6 too high, so a large birefringence may be half the real one, and a small one many times too small or of the wrong sign. If p, d or f levels of Tl form a band edge, spin–orbit coupling mixes them, which can brighten a weak or forbidden transition, though not one that parity forbids, and can shrink the spread between polarisations.", "Spin–orbit coupling, which is left out, narrows the band gap by an estimated 0.13 eV, and may move the onsets by as much.", "The onsets share the error of HSE06's gap. In our tests on 44 magnetic insulators of 3d metals, HSE06 missed the measured gap, mostly an edge of absorption, by 0.7 eV on average, and was usually too wide.", "The remaining notes are on the crystal's structure and ground state.", "In our tests on five chlorides and bromides, the gap in r²SCAN with a U was up to 1.5 eV too narrow. We have tested no fluoride, whose gap may be several eV too narrow.", "With spin–orbit coupling a gap in r²SCAN+U+rVV10 is usually too narrow, so it needn't be nearer the real one than the gap without.", "r²SCAN+U+rVV10 can choose the wrong magnetic order, or give one to a crystal that really has none."], "structure": {"cell": {"a": 4.054, "b": 21.994, "c": 4.011}, "sites": [["Tl", "2a", 0, 0, 0], ["Tl", "4i", 0, 0.1863, 0], ["Ni", "4j", 0, 0.4068, 0.5], ["F", "2c", 0.5, 0, 0.5], ["F", "4i", 0, 0.4059, 0], ["F", "4j", 0, 0.0942, 0.5], ["F", "4j", 0, 0.3175, 0.5]], "relaxed_in": "r²SCAN+U+rVV10 (U = 2.4 eV on Ni)", "starting_structure": "a calculated one from the Alexandria database"}, "values": {"refractive_index_at_long_wavelengths": 1.91, "electronic_permittivity": 3.66, "refractive_index_at_589_nm": 1.96, "refractive_index_at_589_nm_by_polarisation": {"along a": 1.98, "along b": 1.99, "along c": 1.92}, "birefringence_at_long_wavelengths": 0.051, "birefringence_at_589_nm": 0.062, "abbe_number": 26, "onset_of_direct_absorption_at_1_per_μm_eV": 4.48, "onset_above_band_gap_eV": 0.43, "onset_of_direct_absorption_at_10_per_μm_eV": 4.81, "direct_absorption_at_589_nm_per_μm": 0, "efficiency_of_an_ideal_solar_cell_0.5_μm_thick_by_direct_absorption_percent": 0.0}, "ground_state": {"method": "r²SCAN+U+rVV10", "program": "dft", "energy_above_hull_meV_per_atom": 7, "magnetic_order": "antiferromagnetic"}, "notes_on_the_results": {"notes": ["Every transition is moved up by 0.69 eV, which makes the least direct gap 4.06 eV, as in HSE06. That is also its band gap, to within 0.02 eV.", "The transition across r²SCAN+U+rVV10's least direct gap is forbidden or nearly so: its Kane energy 2|p|²/m is under 0.01 eV. The first transition at that point whose mean Kane energy is 1 eV or more lies 0.71 eV higher.", "Direct absorption that is under 1 per μm, but can still matter in a thick piece, begins at the least direct gap of 4.06 eV.", "Some polarisation reaches 1 per μm at 4.38 eV, and at 4.62 eV all of them do, a spread of 0.23 eV. By axis, it is first reached at 4.50 eV along a, 4.62 eV along b and 4.38 eV along c.", "Up to 11 eV, the mean ε₂, smoothed by 0.1 eV, has peaks of 4.6 at 6.6 eV and 4.3 at 8.1 eV."]}, "run_times": {"this_property": ["HSE06 single point with band energies (24 atoms, 18 k-points, bands at 3 k-points, spin-polarised): 38 s on 16 vCPUs (AMD EPYC).", "r²SCAN+U+rVV10 single point with independent-particle optics (24 atoms, 120 k-points, 60-point k-mesh for the optics, 219 bands, k·p interpolation between the k-points, spin-polarised): 65 s on 16 vCPUs (AMD EPYC).", "r²SCAN+U+rVV10 single point with independent-particle optics (24 atoms, 120 k-points, 1 k-point for the optics, 59 empty bands, spin-polarised): 30 s on 16 vCPUs (AMD EPYC).", "Together these used 35 vCPU-minutes."]}}